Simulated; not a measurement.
{"formula": "Ba3HfTi2O9", "space_group": "P-3m1", "property": "refractive index and optical absorption", "method": {"name": "r²SCAN by independent particles, moved to HSE06's gap, without excitons, local fields, phonons or spin–orbit coupling", "program": "dft", "known_error": "In our tests on 54 crystals with direct gaps over 1.2 eV, it missed the refractive index measured below the gap by 3% on average, while Abbe numbers were about a quarter too high, and absorption near the edge was often only half the measured."}, "notes": ["The onsets share the error of HSE06's gap. In our tests on 25 oxides of early transition metals to which it gave 2 to 4 eV, HSE06 missed the measured gap, mostly an edge of absorption, by 0.4 eV on average, and was usually too wide.", "The remaining notes are on the crystal's structure and ground state.", "The gap in r²SCAN is typically 20 to 30% too narrow, by our tests."], "caution": "Some of these results are doubtful; see the notes after them.", "values": {"refractive_index_at_long_wavelengths": 2.19, "electronic_permittivity": 4.82, "refractive_index_at_589_nm": 2.27, "birefringence_at_long_wavelengths": 0.002, "birefringence_at_589_nm": 0.002, "abbe_number": 22, "onset_of_direct_absorption_at_1_per_μm_eV": 3.81, "onset_above_band_gap_eV": 0.14, "onset_of_direct_absorption_at_10_per_μm_eV": 4.2, "direct_absorption_at_589_nm_per_μm": 0, "efficiency_of_an_ideal_solar_cell_0.5_μm_thick_by_direct_absorption_percent": 0.2}, "structure": {"cell": {"a": 5.73, "c": 7.025}, "sites": [["Ba", "1a", 0, 0, 0], ["Ba", "2d", "1/3", "2/3", 0.3279], ["Hf", "1b", 0, 0, 0.5], ["Ti", "2d", "1/3", "2/3", 0.8366], ["O", "3e", 0.5, 0, 0], ["O", "6i", 0.1712, 0.8288, 0.6729]], "relaxed_in": "r²SCAN", "starting_structure": "a calculated one from the Alexandria database"}, "ground_state": {"method": "r²SCAN", "program": "dft", "energy_above_hull_meV_per_atom": 8, "magnetic_order": "none"}, "notes_on_the_results": {"notes": ["Every transition is moved up by 1.07 eV, which makes the least direct gap 3.80 eV, as in HSE06. The band gap in HSE06 is 3.67 eV, and without phonons nothing is absorbed between the two.", "The transition across r²SCAN's least direct gap, at Γ, is weak: its Kane energy 2|p|²/m is 0.76 eV, as a mean over polarisations. Several states lie at each end, and the Kane energy is summed over those at one end. The first transition at that point whose mean Kane energy is 1 eV or more lies 0.98 eV higher.", "Up to 11 eV, the mean ε₂, smoothed, has peaks of 5.9 at 5.8 eV, 6.4 at 8.3 eV and 4.7 at 10.2 eV.", "Spin–orbit coupling, which is left out, narrows the least direct gap by 0.08 eV, and may move the onsets by as much."]}, "run_times": {"this_property": ["HSE06 single point with band energies (15 atoms, 4×4×4 k-mesh, bands at 1 k-point): 28 s on 16 vCPUs (AMD EPYC).", "r²SCAN single point with independent-particle optics, 2 runs (15 atoms, 100 k-points): 15 s (1 k-point for the optics, 54 empty bands) and 13 min (74 empty bands) on 4 vCPUs (AMD EPYC).", "Together these used 62 vCPU-minutes."]}}